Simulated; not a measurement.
{"formula": "InAlSe2", "space_group": "C2/c", "property": "dielectric response", "method": {"name": "r²SCAN perturbation theory for the field, and r²SCAN+rVV10 finite displacements for the vibrations, at 0 K", "program": "our DFT code", "known_error": "In our tests against measurements, in r²SCAN, electronic permittivities of main-group and closed-shell compounds were typically 4% too high (65 crystals)."}, "notes": ["In our tests on crystals that have gaps under 1.5 eV and no Pb or Bi, the electronic permittivity was up to 40% off.", "The indices and the reflectance, at normal incidence, hold well below the gap and above the vibrations, and the polarisability is by Clausius and Mossotti's relation. A single permittivity is a mean over directions, and the single index and the reflectance follow from the mean electronic permittivity. The principal indices are listed lowest first, and the birefringence is their spread.", "Tensors have x along a and y in the plane of a and b, and a Born tensor is that of the atom at its site's listed position, with a row for each direction of the field.", "The listed frequencies are harmonic, at Γ and transverse, with each degenerate set given once, and a negative one is imaginary. Stability away from Γ wasn't calculated."], "caution": "Some of these results are doubtful; see the notes after them.", "structure": {"cell": {"a": 10.271, "b": 8.304, "c": 6.141, "beta": 126.98}, "sites": [["In", "4e", 0, 0.0572, 0.25], ["Al", "4e", 0, 0.5076, 0.25], ["Se", "8f", 0.1588, 0.3426, 0.6525]], "relaxed_in": "r²SCAN+rVV10", "starting_structure": "a calculated one from the Alexandria database"}, "values": {"static_permittivity": null, "electronic_permittivity": 9.22, "ionic_permittivity": null, "refractive_index": 3.04, "principal_refractive_indices": [2.787, 2.827, 3.447], "birefringence": 0.66, "reflectance_below_the_gap": 0.254, "electronic_polarisability_Å3_per_formula_unit": 18.3, "static_permittivity_tensor": null, "electronic_permittivity_tensor": [[9.36, 0, -2.0], [0, 7.99, 0], [-2.0, 0, 10.3]], "born_charges_e": [{"site": "In", "mean": 2.58, "tensor": [[2.46, 0, -0.05], [0, 2.69, 0], [0.26, 0, 2.59]]}, {"site": "Al", "mean": 2.33, "tensor": [[2.74, 0, -0.54], [0, 1.94, 0], [-1.28, 0, 2.3]]}, {"site": "Se", "mean": -2.45, "tensor": [[-2.6, 0.57, 0.3], [0.31, -2.32, -0.23], [0.51, -0.64, -2.45]]}], "infrared_active_frequencies_cm-1": [-7, 58, 71, 114, 116, 176, 326, 361, 362], "permittivity_that_each_adds": null, "other_optical_frequencies_cm-1": [29, 62, 64, 97, 107, 108, 111, 172, 212, 294, 296, 423], "highest_polar_longitudinal_frequency_cm-1": 386}, "ground_state": {"method": "r²SCAN+rVV10", "program": "our DFT code", "energy_above_hull_meV_per_atom": 43, "magnetic_order": "none"}, "repeats": [{"of": "the dielectric response", "report": ["Where the record gives no value, any figure that this repeat has for it isn't a value either.", "The electronic permittivity wasn't repeated. In r²SCAN+rVV10 the least direct gap is only 0.73 eV, and under 1 eV VASP's response needs more k-points than we give it time for. The repeat of the ions' part gave nothing.", "The Born charges weren't repeated either, so only the lowest and highest transverse frequencies count as repeated.", "VASP calculated the vibrations at Γ from displacements in r²SCAN+rVV10, for the crystal as our DFT code relaxed it.", "Optical vibrations at Γ run from 5i to 422 cm⁻¹, and number 21. The lowest one's kinetic energy is 62% In and 33% Se, and the highest one's 90% Al. In a polar crystal these are the transverse frequencies.", "The lowest frequency is too near zero to tell whether the crystal would distort, since for such a vibration a real one under 36 cm⁻¹ can't be told from an imaginary one."]}], "notes_on_the_results": {"notes": ["The least direct gap is only 0.73 eV in r²SCAN+rVV10, whose gaps are usually too narrow, so the electronic permittivity and the figures that grow with it may be too large. In our tests r²SCAN's ε∞ was 7% above measurement in GaAs, but 29% in Cu₂O, whose band edge has d states.", "The static permittivity is too unsure to count as a result. A polar vibration, at 7i cm⁻¹, is too near zero to tell whether the crystal would distort, since for such a vibration a real frequency under 20 cm⁻¹ can't be told from an imaginary one. From the electrons and the real vibrations alone, the static permittivity would be 18.8 along b, and from 14.9 to 20.9 in the plane of a and c, with a mean of 18.2. That leaves out a polar vibration that came out imaginary or at zero, so a real crystal's value may be far higher for a field along that vibration's dipole.", "The lowest optical vibration's kinetic energy is 62% In and 33% Se, and the highest one's 90% Al.", "The structure's symmetry forbids piezoelectricity.", "The remaining notes are on the crystal's structure and ground state.", "The crystal lies 43 meV per atom above another structure of this formula, one from OQMD in space group I4/mcm.", "In r²SCAN+rVV10, a gap as narrow as this crystal's is often half the real one, or less."]}, "run_times": {"this_property": ["Our DFT code, r²SCAN+rVV10 finite-difference Γ-point phonons with their ground state, 2 runs (8 atoms): 2.2 min (192 k-points) and 6.6 min (720 k-points) on 16 vCPUs (Intel Xeon).", "Our DFT code, r²SCAN DFPT permittivity and Born charges with their ground state (8 atoms, 192 k-points, further k-points of its own for the field's response): 54 s on 16 vCPUs (AMD EPYC).", "Together these used 2.6 vCPU-hours."]}}